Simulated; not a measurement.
{"material": "amorphous SiO₂/largely crystalline HfO₂ with an oxide layer of 75% Li and 25% Y", "family": "dipole layers between amorphous silica and largely crystalline hafnia", "design": {"dopant": "Y", "codopant": "Li", "share": 75}, "added_cations_1e14_per_cm2": {"Li": 5.44, "Y": 1.81}, "method": "Learned potentials made this structure. NEP89 quenched the two films, and PET-MAD relaxed them, and then, with every mass set to 25 u, melted the middle of the stack at 5000 K, held it at 3200 K for 4.5 ps, cooled it to 1400 K in 9 ps and then to 100 K, and relaxed it. r²SCAN at 500 eV (PAW, Γ point, dipole correction) then relaxed it for up to 12 steps, towards 0.12 eV/Å. Atoms tagged 0 stayed where the potentials put them, and those tagged 2 moved as one body. The undoped stacks' and crystalline oxides' values were calculated beforehand in the DFT code, with the same PAW files. A threshold shift is the vacuum step of a blank, which is the same stack with a layer of HfO₂, less this stack's.", "check_against_measurements": "This method missed its check: for six elements, differences between mean shifts were 0.32 V off, where 0.25 was allowed and predicting no change gives 0.44. That supports a large change's direction, and not its size. The other quantities are unchecked. No measured shift was compared for Li. Measured with Y alone, in other stacks: −0.14 V for 0.1 nm of its oxide, and −0.22 V for 0.7 nm (Zheng et al., IEEE Transactions on Electron Devices, 2022).", "limits": "There is no silicon channel, gate metal or fixed charge, and the layer was put at the interface by hand. The potentials have no explicit long-range electrostatics. PET-MAD's energies favour large dipoles more than r²SCAN's do, so it probably exaggerates differences between layers. The slab's free faces can set its gap. The melt's height is fixed by an assumed volume for each oxide, which the added thickness mostly repeats.", "note": "This is one small glass. Its step scatters from glass to glass by 0.6 to 1.2 V, depending on the layer, so only the mean of many is a prediction. A state's shares are as the DFT code divides it among the atoms, and another division would give other shares.", "zero_of_the_shifts": "The blank only adds HfO₂ to HfO₂, which should shift nothing, yet its vacuum step lies 0.26 ± 0.05 V from that of the stack with no layer, for an unknown cause. So the zero of these shifts is unsure by about that much, and those from the blank were mostly more negative than the measured ones.", "threshold_shift_of_all_cells_V": {"mean": -0.751, "standard_error": 0.082, "cells": 127, "mean_from_the_stack_with_no_layer": -0.49}, "r2SCAN": {"vacuum_step_hafnia_less_silica_eV": -0.46, "slab_gap_eV": 4.431, "highest_filled_state_shares": {"O": 0.95, "Si": 0.0, "Hf": 0.04, "Li": 0.01, "Y": 0.0}, "lowest_empty_state_shares": {"O": 0.65, "Si": 0.22, "Hf": 0.04, "Li": 0.06, "Y": 0.03}, "threshold_shift_V": -1.217, "largest_force_left_eV_per_angstrom": 0.098, "dopants": {"Li": {"effective_coordination_number": 2.97, "oxygen_bond_angstrom": 1.923, "share_of_its_oxygens_on_Si": 0.5, "share_of_its_oxygens_on_Hf": 0.75}, "Y": {"effective_coordination_number": 4.01, "oxygen_bond_angstrom": 2.189, "share_of_its_oxygens_on_Si": 0.67, "share_of_its_oxygens_on_Hf": 0.56}}, "Si_O_Si_bridges": 42, "oxygens_on_one_Si": 12, "O_O_bonds": 0}, "structure_from_the_learned_potentials": {"cell_angstrom": [10.5, 10.5, 28.0], "elements": "O O O O Si O O Si Si Si O O Si O O O O Si Si O O O O O Si Si O Si O O O O O Si Si Si O Si Si Si Si O O O O O O Si O O O O O O O O O O Si Si Si O O Si O O Si O O O Si O O O Hf O O Hf O O O Hf O O Hf O Hf Hf O O O O Hf Hf Hf O O O Hf Hf O O O O O O O Hf Hf Hf Hf O O Hf Hf O O O O Hf O O Hf Hf O Hf O Hf O O O Hf O O O O O O Hf O O O O O O Li Li O Li Y Li O O Y Li O O Li", "tags": "01001011111001110110111010011010100000000111001001101010000100000110111021211212122221222112111221122222221111111222111112112112121212122222121111111111111111", "positions_angstrom": [[6.782, 2.084, 7.585], [9.626, 0.983, 10.413], [2.41, 1.189, 8.383], [6.141, 0.869, 5.346], [5.474, 7.557, 13.907], [6.708, 7.78, 6.614], [6.414, 4.872, 11.61], [0.464, 7.357, 15.16], [10.416, 5.581, 9.834], [6.512, 10.246, 13.655], [2.598, 4.231, 12.825], [4.824, 8.987, 5.467], [7.979, 6.825, 7.032], [5.071, 2.337, 12.117], [7.189, 7.317, 10.646], [5.794, 6.19, 14.774], [10.348, 5.186, 8.267], [2.655, 0.188, 9.683], [8.546, 6.962, 9.878], [9.706, 1.882, 7.988], [1.51, 0.139, 10.798], [7.83, 0.632, 13.391], [1.077, 5.001, 10.741], [5.014, 4.557, 7.783], [5.271, 1.021, 11.266], [10.426, 5.354, 6.652], [1.465, 5.712, 6.2], [0.508, 10.382, 14.435], [2.472, 9.189, 9.131], [2.702, 5.34, 8.478], [8.777, 5.286, 10.134], [10.083, 3.88, 6.096], [1.909, 6.555, 15.363], [9.359, 0.531, 8.822], [7.016, 2.098, 5.972], [4.957, 0.007, 6.074], [5.346, 5.989, 5.524], [6.513, 0.741, 8.442], [1.21, 9.049, 8.106], [5.143, 7.518, 6.134], [9.977, 2.309, 6.441], [10.14, 7.18, 10.247], [1.156, 2.582, 11.349], [9.723, 0.301, 15.36], [9.336, 6.486, 6.157], [7.905, 10.429, 8.461], [3.993, 0.513, 10.432], [2.366, 6.455, 7.351], [0.948, 1.643, 6.106], [5.639, 10.296, 12.278], [6.311, 1.219, 9.987], [7.331, 5.355, 7.221], [5.821, 0.407, 14.991], [8.602, 1.874, 5.632], [3.496, 3.894, 10.287], [1.222, 7.476, 7.896], [6.362, 3.542, 5.572], [3.753, 7.246, 6.997], [2.174, 0.802, 6.786], [5.955, 6.326, 11.111], [5.979, 4.816, 6.502], [10.334, 9.829, 8.381], [5.356, 10.391, 7.671], [4.13, 4.898, 9.099], [1.809, 9.721, 6.758], [4.245, 8.464, 14.276], [2.157, 3.884, 11.301], [3.577, 0.885, 5.966], [0.53, 8.736, 14.281], [4.946, 6.093, 9.846], [0.438, 1.111, 11.439], [8.545, 7.534, 8.352], [7.582, 5.641, 20.828], [9.439, 4.272, 18.544], [2.33, 6.76, 21.125], [2.204, 6.976, 18.878], [7.395, 7.234, 16.942], [9.332, 1.509, 21.126], [0.585, 1.581, 17.227], [7.58, 8.167, 20.636], [4.075, 7.102, 17.052], [4.08, 4.177, 22.225], [4.072, 2.92, 20.641], [5.831, 8.133, 22.587], [2.33, 1.512, 21.126], [9.462, 9.584, 18.64], [5.832, 6.759, 21.119], [4.08, 9.426, 22.222], [2.333, 5.326, 22.654], [2.088, 9.503, 18.34], [9.984, 6.229, 14.562], [0.577, 8.167, 20.638], [7.555, 8.41, 18.522], [2.45, 0.657, 17.194], [4.177, 3.164, 18.51], [5.834, 5.325, 22.648], [0.578, 2.918, 20.643], [9.65, 3.186, 14.279], [5.791, 0.48, 17.145], [5.832, 1.509, 21.124], [9.331, 2.882, 22.596], [2.328, 8.134, 22.594], [5.83, 0.073, 22.651], [2.332, 0.075, 22.652], [4.08, 0.394, 20.832], [7.58, 2.917, 20.64], [5.904, 1.783, 18.827], [8.101, 2.126, 14.676], [7.646, 3.322, 18.429], [0.614, 3.214, 18.486], [4.044, 8.47, 18.496], [7.458, 4.635, 16.838], [4.107, 1.848, 16.929], [0.58, 9.422, 22.223], [7.581, 9.422, 22.221], [9.332, 0.072, 22.653], [1.919, 0.268, 15.182], [4.081, 9.825, 16.876], [5.859, 4.362, 18.763], [9.258, 0.591, 17.356], [9.276, 7.062, 19.023], [7.581, 0.392, 20.834], [2.513, 5.634, 17.273], [5.876, 5.833, 17.223], [9.33, 8.13, 22.591], [0.449, 8.218, 18.588], [2.396, 4.28, 18.806], [7.582, 4.175, 22.221], [7.575, 9.872, 16.98], [9.33, 5.324, 22.65], [7.732, 1.924, 16.764], [0.581, 4.174, 22.227], [2.467, 1.747, 18.973], [5.83, 2.885, 22.592], [5.774, 9.563, 18.689], [0.581, 0.391, 20.833], [0.583, 5.639, 20.834], [2.33, 2.884, 22.598], [9.333, 6.758, 21.121], [4.072, 8.169, 20.638], [9.208, 1.806, 18.988], [4.08, 5.643, 20.833], [0.08, 7.767, 16.684], [1.062, 4.311, 16.651], [4.152, 4.57, 16.88], [3.915, 10.189, 14.759], [7.597, 5.108, 14.953], [5.207, 7.0, 12.363], [7.806, 8.465, 15.595], [5.098, 4.146, 13.214], [3.266, 7.859, 15.551], [0.273, 0.625, 12.978], [6.776, 3.468, 14.286], [0.787, 4.472, 14.484], [7.642, 3.863, 10.716], [6.802, 8.62, 13.942], [5.817, 7.044, 18.971], [8.964, 5.838, 17.507]]}, "structure_after_r2SCAN": {"cell_angstrom": [10.5, 10.5, 28.0], "elements": "O O O O Si O O Si Si Si O O Si O O O O Si Si O O O O O Si Si O Si O O O O O Si Si Si O Si Si Si Si O O O O O O Si O O O O O O O O O O Si Si Si O O Si O O Si O O O Si O O O Hf O O Hf O O O Hf O O Hf O Hf Hf O O O O Hf Hf Hf O O O Hf Hf O O O O O O O Hf Hf Hf Hf O O Hf Hf O O O O Hf O O Hf Hf O Hf O Hf O O O Hf O O O O O O Hf O O O O O O Li Li O Li Y Li O O Y Li O O Li", "tags": "01001011111001110110111010011010100000000111001001101010000100000110111021211212122221222112111221122222221111111222111112112112121212122222121111111111111111", "positions_angstrom": [[6.782, 2.084, 7.585], [9.572, 1.025, 10.378], [2.41, 1.189, 8.383], [6.141, 0.869, 5.346], [5.407, 7.696, 13.736], [6.708, 7.78, 6.614], [6.33, 4.984, 11.583], [0.315, 7.447, 14.844], [10.411, 5.618, 9.825], [6.473, 10.325, 13.466], [2.563, 4.217, 12.759], [4.824, 8.987, 5.467], [7.979, 6.825, 7.032], [5.058, 2.388, 12.083], [7.183, 7.374, 10.61], [5.692, 6.298, 14.562], [10.348, 5.186, 8.267], [2.621, 0.193, 9.677], [8.544, 6.981, 9.881], [9.706, 1.882, 7.988], [1.438, 0.118, 10.752], [7.775, 0.707, 13.118], [1.087, 5.059, 10.73], [5.014, 4.557, 7.783], [5.227, 1.09, 11.207], [10.426, 5.354, 6.652], [1.465, 5.712, 6.2], [0.395, 10.451, 14.242], [2.483, 9.191, 9.123], [2.702, 5.34, 8.478], [8.78, 5.309, 10.149], [10.083, 3.88, 6.096], [1.779, 6.691, 15.028], [9.359, 0.531, 8.822], [7.016, 2.098, 5.972], [4.957, 0.007, 6.074], [5.346, 5.989, 5.524], [6.513, 0.741, 8.442], [1.21, 9.049, 8.106], [5.143, 7.518, 6.134], [9.977, 2.309, 6.441], [10.135, 7.214, 10.242], [1.163, 2.61, 11.162], [9.604, 0.349, 15.151], [9.336, 6.486, 6.157], [7.905, 10.429, 8.461], [3.917, 0.645, 10.405], [2.366, 6.455, 7.351], [0.948, 1.643, 6.106], [5.562, 10.299, 12.127], [6.279, 1.25, 9.955], [7.331, 5.355, 7.221], [5.79, 0.564, 14.755], [8.602, 1.874, 5.632], [3.515, 3.901, 10.269], [1.222, 7.476, 7.896], [6.362, 3.542, 5.572], [3.753, 7.246, 6.997], [2.174, 0.802, 6.786], [5.905, 6.424, 11.033], [5.979, 4.816, 6.502], [10.334, 9.829, 8.381], [5.356, 10.391, 7.671], [4.13, 4.898, 9.099], [1.809, 9.721, 6.758], [4.203, 8.629, 14.102], [2.152, 3.903, 11.227], [3.577, 0.885, 5.966], [0.379, 8.83, 13.975], [4.922, 6.15, 9.764], [0.409, 1.173, 11.33], [8.545, 7.534, 8.352], [7.459, 5.863, 20.506], [9.343, 4.485, 18.22], [2.207, 6.982, 20.802], [2.086, 7.164, 18.553], [7.281, 7.44, 16.628], [9.209, 1.73, 20.804], [0.476, 1.776, 16.906], [7.457, 8.389, 20.314], [3.941, 7.288, 16.728], [3.957, 4.398, 21.902], [3.949, 3.141, 20.319], [5.708, 8.354, 22.265], [2.207, 1.733, 20.804], [9.384, 9.771, 18.351], [5.709, 6.98, 20.797], [3.957, 9.647, 21.9], [2.21, 5.548, 22.332], [1.957, 9.681, 18.032], [9.842, 6.323, 14.229], [0.454, 8.388, 20.316], [7.439, 8.6, 18.216], [2.336, 0.837, 16.925], [4.065, 3.368, 18.188], [5.711, 5.546, 22.326], [0.456, 3.139, 20.321], [9.577, 3.26, 13.952], [5.686, 0.66, 16.896], [5.708, 1.731, 20.802], [9.208, 3.103, 22.274], [2.205, 8.355, 22.272], [5.708, 0.295, 22.329], [2.209, 0.297, 22.33], [3.957, 0.616, 20.51], [7.457, 3.138, 20.318], [5.791, 1.996, 18.521], [8.044, 2.205, 14.411], [7.542, 3.542, 18.124], [0.503, 3.412, 18.173], [3.929, 8.651, 18.18], [7.364, 4.848, 16.546], [3.984, 2.034, 16.618], [0.457, 9.644, 21.901], [7.458, 9.643, 21.899], [9.208, 0.293, 22.33], [1.814, 0.303, 14.962], [3.979, 10.025, 16.604], [5.732, 4.569, 18.437], [9.159, 0.788, 17.116], [9.148, 7.256, 18.705], [7.458, 0.614, 20.512], [2.409, 5.812, 16.954], [5.765, 6.029, 16.902], [9.207, 8.352, 22.268], [0.331, 8.378, 18.269], [2.293, 4.487, 18.485], [7.459, 4.397, 21.899], [7.477, 10.079, 16.734], [9.207, 5.546, 22.328], [7.667, 2.129, 16.48], [0.458, 4.395, 21.905], [2.342, 1.957, 18.662], [5.707, 3.106, 22.27], [5.655, 9.759, 18.411], [0.458, 0.612, 20.511], [0.46, 5.861, 20.512], [2.206, 3.105, 22.276], [9.21, 6.98, 20.799], [3.949, 8.391, 20.316], [9.114, 2.033, 18.696], [3.957, 5.865, 20.511], [-0.072, 7.851, 16.37], [0.951, 4.477, 16.344], [4.036, 4.744, 16.531], [3.857, 10.357, 14.531], [7.574, 5.272, 14.676], [5.122, 7.19, 12.191], [7.858, 8.674, 15.366], [5.003, 4.221, 13.165], [3.068, 8.049, 15.25], [0.184, 0.785, 12.861], [6.771, 3.597, 14.077], [0.674, 4.577, 14.205], [7.683, 3.957, 10.948], [6.769, 8.711, 13.79], [5.689, 7.251, 18.644], [8.848, 6.051, 17.194]]}, "run_times": ["melt and quench of 2 cells with the learned potential PET-MAD, 64 runs (158 atoms): 1,985 to 5,179 s each on 4 vCPUs (AMD EPYC, Intel Xeon).", "r²SCAN relaxation, 127 runs (158 atoms): 90 to 595 s each on 16 vCPUs (AMD EPYC, Intel Xeon).", "HSE06 single point, 4 runs (158 atoms): 403 to 1,016 s each on 16 vCPUs (AMD EPYC, Intel Xeon)."]}